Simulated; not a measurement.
{"material": "amorphous SiO₂/largely crystalline HfO₂ with an oxide layer of 50% Dy and 50% Ti", "family": "dipole layers between amorphous silica and largely crystalline hafnia", "design": {"dopant": "Dy", "codopant": "Ti", "share": 50}, "added_cations_1e14_per_cm2": {"Dy": 3.63, "Ti": 3.63}, "method": "Learned potentials made this structure. NEP89 quenched the two films, and PET-MAD relaxed them, and then, with every mass set to 25 u, melted the middle of the stack at 5000 K, held it at 3200 K for 4.5 ps, cooled it to 1400 K in 9 ps and then to 100 K, and relaxed it. r²SCAN in our DFT code at 500 eV (PAW, Γ point, dipole correction) then relaxed it for up to 12 steps, towards 0.12 eV/Å. Atoms tagged 0 stayed where the potentials put them, and those tagged 2 moved as one body. The undoped stacks' and crystalline oxides' values were calculated beforehand in our DFT code, with the same PAW files. A threshold shift is the vacuum step of a blank, which is the same stack with a layer of HfO₂, less this stack's. The learned potential is poor for open 4f shells, so it melted Y in place of Dy, and only the DFT relaxation tells the two apart. There Dy is trivalent, with its 4f electrons held in the core, so their levels are left out of the gap.", "check_against_measurements": "This method missed its check: for six elements, differences between mean shifts were 0.32 V off, where 0.25 was allowed and predicting no change gives 0.44. That supports a large change's direction, and not its size. The other quantities are unchecked. Measured with Dy alone, in other stacks: about −0.25 V from a 1 nm cap, of which an unknown share reached the interface (Van Elshocht et al., Journal of Vacuum Science and Technology B 27, 209, 2009). Measured with Ti alone, in other stacks: about +0.25 V for 1 nm of its oxide (Maeng et al., Applied Physics Letters 96, 082905, 2010).", "limits": "There is no silicon channel, gate metal or fixed charge, and the layer was put at the interface by hand. The potentials have no explicit long-range electrostatics. PET-MAD's energies favour large dipoles more than r²SCAN's do, so it probably exaggerates differences between layers. The slab's free faces can set its gap. The melt's height is fixed by an assumed volume for each oxide, which the added thickness mostly repeats.", "note": "This is one small glass. Its step scatters from glass to glass by 0.6 to 1.2 V, depending on the layer, so only the mean of many is a prediction. A state's shares are as our DFT code divides it among the atoms, and another division would give other shares.", "caution": "Some of these results are doubtful; see the notes after them.", "zero_of_the_shifts": "The blank only adds HfO₂ to HfO₂, which should shift nothing, yet its vacuum step lies 0.26 ± 0.05 V from that of the stack with no layer, for an unknown cause. So the zero of these shifts is unsure by about that much, and those from the blank were mostly more negative than the measured ones. This layer's mean shift is negative from the blank and positive from the stack with no layer, so the calculation doesn't show which way it moves a threshold.", "threshold_shift_of_all_cells_V": {"mean": -0.219, "standard_error": 0.068, "cells": 127, "mean_from_the_stack_with_no_layer": 0.053}, "r2SCAN": {"vacuum_step_hafnia_less_silica_eV": 0.187, "slab_gap_eV": 1.798, "highest_filled_state_shares": {"O": 0.95, "Si": 0.0, "Hf": 0.05, "Ti": 0.0, "Dy": 0.0}, "lowest_empty_state_shares": {"O": 0.19, "Si": 0.01, "Hf": 0.01, "Ti": 0.78, "Dy": 0.01}, "threshold_shift_V": -1.832, "largest_force_left_eV_per_angstrom": 0.116, "dopants": {"Dy": {"effective_coordination_number": 5.05, "oxygen_bond_angstrom": 2.257, "share_of_its_oxygens_on_Si": 0.41, "share_of_its_oxygens_on_Hf": 0.64}, "Ti": {"effective_coordination_number": 3.64, "oxygen_bond_angstrom": 1.826, "share_of_its_oxygens_on_Si": 0.53, "share_of_its_oxygens_on_Hf": 0.4}}, "Si_O_Si_bridges": 40, "oxygens_on_one_Si": 16, "O_O_bonds": 0}, "structure_from_the_learned_potentials": {"cell_angstrom": [10.5, 10.5, 29.0], "elements": "O Si Si O O Si Si O O Si O O Si O O O O O Si O O O O O O O O O Si O O Si O O O Si Si O O O Si O O O Si O O Si O O Si Si Si O Si O O O O Si O O Si Si Si O Si Si O O O O O O Hf O Hf Hf O O O O Hf Hf O Hf O O O O O O Hf Hf O O Hf Hf O O Hf O O Hf Hf O O O O Hf Hf O O Hf O O Hf O O O O O Hf O O Hf O Hf O Hf O O O O Hf O O O Hf O O O O Hf O Ti Dy Ti Ti O Ti O O Dy O O O O O Dy Dy O O O O O", "tags": "0111010000010110100011110101010100000000111101111010001110010101110110011122112221212211122212112211221222211112112111221212121112222212112211211111111111111111111111", "positions_angstrom": [[0.079, 10.281, 7.661], [10.1, 2.443, 10.366], [7.601, 5.684, 10.856], [0.807, 3.42, 9.789], [1.404, 2.57, 7.457], [7.272, 3.265, 9.078], [5.028, 10.358, 7.025], [2.867, 2.865, 5.347], [10.083, 4.404, 7.68], [9.795, 4.608, 6.069], [2.537, 8.238, 8.429], [8.756, 2.964, 9.654], [1.362, 2.436, 5.835], [8.915, 9.024, 11.944], [2.82, 3.08, 15.555], [9.0, 10.304, 5.502], [8.412, 6.987, 10.307], [5.268, 10.115, 8.604], [1.043, 3.939, 8.257], [8.203, 4.44, 5.718], [0.207, 8.544, 10.123], [6.111, 6.103, 11.471], [3.46, 1.242, 13.833], [9.553, 0.31, 13.523], [4.459, 1.349, 6.721], [6.25, 7.512, 14.5], [0.972, 0.906, 5.445], [3.42, 10.145, 10.699], [0.024, 10.211, 6.023], [0.764, 7.162, 12.562], [4.045, 9.175, 6.492], [5.915, 1.785, 11.389], [6.815, 3.069, 7.501], [0.403, 8.743, 5.502], [2.076, 5.134, 7.862], [9.358, 0.05, 8.713], [3.682, 5.298, 8.084], [0.218, 3.483, 5.308], [10.279, 6.094, 5.619], [7.656, 1.917, 5.382], [4.736, 6.594, 10.75], [2.505, 0.49, 16.267], [0.216, 3.203, 17.125], [1.068, 1.788, 14.225], [0.621, 7.326, 6.242], [4.158, 5.544, 9.643], [4.565, 2.52, 11.834], [4.867, 9.715, 10.116], [8.447, 9.367, 9.324], [2.228, 7.192, 6.031], [7.681, 6.905, 14.968], [4.264, 2.882, 6.193], [7.805, 0.562, 6.247], [8.265, 0.832, 7.792], [10.105, 1.86, 13.519], [6.282, 2.295, 9.899], [7.138, 4.822, 9.554], [6.435, 10.212, 6.243], [4.238, 3.925, 7.45], [1.892, 6.26, 11.715], [4.31, 6.599, 7.33], [1.58, 6.47, 10.135], [3.308, 7.849, 7.04], [2.425, 1.529, 15.082], [1.152, 7.689, 9.113], [10.098, 0.884, 9.893], [7.058, 3.302, 5.93], [9.097, 8.425, 10.454], [5.031, 8.096, 10.237], [5.545, 3.432, 5.313], [0.199, 7.421, 7.827], [8.618, 5.044, 11.956], [9.837, 3.873, 19.997], [3.359, 7.264, 16.005], [4.213, 3.766, 22.166], [0.331, 3.768, 23.64], [8.118, 7.377, 18.279], [3.298, 0.428, 18.149], [5.628, 5.52, 21.683], [3.098, 5.515, 21.878], [2.772, 0.264, 23.688], [8.77, 7.119, 13.741], [6.876, 2.015, 23.266], [3.136, 6.989, 18.034], [8.35, 5.516, 21.878], [6.877, 9.014, 23.266], [3.529, 6.623, 11.941], [9.593, 0.041, 20.117], [9.19, 2.753, 14.45], [8.022, 7.264, 23.69], [5.582, 3.768, 23.638], [5.625, 2.018, 21.681], [9.138, 3.965, 16.028], [1.628, 9.013, 23.268], [6.482, 6.338, 17.628], [5.216, 1.483, 17.692], [1.627, 5.514, 23.269], [4.214, 7.266, 22.167], [1.587, 10.467, 18.992], [9.817, 8.69, 17.865], [1.627, 2.015, 23.266], [0.331, 0.268, 23.639], [10.29, 5.094, 14.673], [9.464, 3.766, 22.166], [9.463, 7.267, 22.166], [0.33, 7.27, 23.642], [0.376, 2.019, 21.683], [9.263, 5.66, 17.846], [8.26, 7.815, 16.164], [0.106, 5.611, 19.357], [4.321, 7.108, 14.362], [3.1, 9.014, 21.878], [1.505, 9.945, 12.586], [7.209, 0.96, 17.212], [8.023, 0.264, 23.689], [6.842, 7.296, 19.877], [9.366, 9.58, 16.152], [4.511, 3.814, 20.152], [2.772, 7.262, 23.691], [3.099, 2.017, 21.877], [9.534, 7.261, 19.995], [8.349, 9.016, 21.878], [5.616, 5.554, 19.508], [2.773, 3.765, 23.692], [4.518, 5.122, 14.353], [9.463, 0.266, 22.165], [4.608, 0.321, 19.952], [5.551, 8.908, 19.508], [1.664, 5.268, 18.026], [4.212, 0.266, 22.165], [5.58, 0.27, 23.639], [0.378, 5.52, 21.684], [8.349, 2.017, 21.876], [5.58, 7.269, 23.642], [0.358, 9.044, 19.578], [0.377, 9.019, 21.682], [4.284, 7.19, 19.879], [4.035, 8.927, 13.336], [6.878, 5.514, 23.268], [5.628, 9.019, 21.683], [7.549, 10.339, 15.417], [1.542, 7.403, 19.215], [8.023, 3.764, 23.691], [5.724, 2.282, 19.569], [6.515, 3.958, 18.702], [3.266, 10.292, 12.558], [9.926, 1.86, 19.118], [9.901, 5.783, 13.156], [2.008, 3.622, 17.286], [0.256, 8.931, 14.85], [0.062, 9.077, 13.119], [2.568, 2.429, 18.406], [7.061, 1.756, 12.514], [7.403, 10.32, 13.227], [7.624, 5.331, 15.352], [4.205, 5.28, 17.913], [6.985, 9.409, 18.199], [9.288, 0.775, 17.187], [1.683, 4.824, 12.383], [5.887, 4.516, 16.596], [3.406, 3.623, 13.272], [5.817, 0.043, 11.226], [7.476, 2.884, 16.476], [4.008, 8.983, 18.101], [10.241, 2.424, 11.984], [7.568, 1.601, 19.097]]}, "structure_after_r2SCAN": {"cell_angstrom": [10.5, 10.5, 29.0], "elements": "O Si Si O O Si Si O O Si O O Si O O O O O Si O O O O O O O O O Si O O Si O O O Si Si O O O Si O O O Si O O Si O O Si Si Si O Si O O O O Si O O Si Si Si O Si Si O O O O O O Hf O Hf Hf O O O O Hf Hf O Hf O O O O O O Hf Hf O O Hf Hf O O Hf O O Hf Hf O O O O Hf Hf O O Hf O O Hf O O O O O Hf O O Hf O Hf O Hf O O O O Hf O O O Hf O O O O Hf O Ti Dy Ti Ti O Ti O O Dy O O O O O Dy Dy O O O O O", "tags": "0111010000010110100011110101010100000000111101111010001110010101110110011122112221212211122212112211221222211112112111221212121112222212112211211111111111111111111111", "positions_angstrom": [[0.079, 10.281, 7.661], [10.062, 2.449, 10.337], [7.539, 5.654, 10.795], [0.795, 3.408, 9.779], [1.404, 2.57, 7.457], [7.241, 3.231, 9.071], [5.028, 10.358, 7.025], [2.867, 2.865, 5.347], [10.083, 4.404, 7.68], [9.795, 4.608, 6.069], [2.537, 8.238, 8.429], [8.748, 2.981, 9.584], [1.362, 2.436, 5.835], [8.752, 8.977, 11.81], [2.641, 3.052, 15.331], [9.0, 10.304, 5.502], [8.366, 6.918, 10.169], [5.268, 10.115, 8.604], [1.043, 3.939, 8.257], [8.203, 4.44, 5.718], [0.157, 8.526, 10.105], [6.073, 6.136, 11.42], [3.214, 1.303, 13.552], [9.306, 0.267, 13.41], [4.459, 1.349, 6.721], [6.098, 7.541, 14.117], [0.972, 0.906, 5.445], [3.228, 10.15, 10.507], [0.024, 10.211, 6.023], [0.67, 7.158, 12.488], [4.045, 9.175, 6.492], [5.807, 1.787, 11.336], [6.815, 3.069, 7.501], [0.403, 8.743, 5.502], [2.076, 5.134, 7.862], [9.358, 0.05, 8.713], [3.682, 5.298, 8.084], [0.218, 3.483, 5.308], [10.279, 6.094, 5.619], [7.656, 1.917, 5.382], [4.678, 6.59, 10.738], [2.404, 0.401, 15.969], [-0.001, 3.171, 16.871], [0.794, 1.669, 14.187], [0.621, 7.326, 6.242], [4.122, 5.529, 9.64], [4.494, 2.628, 11.666], [4.713, 9.715, 10.063], [8.437, 9.323, 9.208], [2.228, 7.192, 6.031], [7.472, 6.86, 14.663], [4.264, 2.882, 6.193], [7.805, 0.562, 6.247], [8.265, 0.832, 7.792], [9.871, 1.818, 13.442], [6.299, 2.19, 9.847], [7.026, 4.773, 9.53], [6.435, 10.212, 6.243], [4.238, 3.925, 7.45], [1.793, 6.258, 11.676], [4.31, 6.599, 7.33], [1.557, 6.467, 10.091], [3.308, 7.849, 7.04], [2.233, 1.509, 14.868], [1.141, 7.704, 9.107], [10.068, 0.879, 9.893], [7.058, 3.302, 5.93], [9.026, 8.361, 10.351], [4.903, 8.104, 10.23], [5.545, 3.432, 5.313], [0.199, 7.421, 7.827], [8.556, 4.964, 11.841], [9.49, 3.79, 19.662], [3.083, 7.242, 15.716], [3.827, 3.686, 21.836], [-0.055, 3.689, 23.31], [7.743, 7.332, 17.976], [2.98, 0.364, 17.907], [5.242, 5.441, 21.353], [2.713, 5.436, 21.548], [2.387, 0.185, 23.358], [8.644, 7.048, 13.511], [6.491, 1.935, 22.936], [2.778, 6.914, 17.743], [7.964, 5.436, 21.548], [6.492, 8.934, 22.936], [3.446, 6.592, 11.92], [9.217, -0.031, 19.793], [8.979, 2.807, 14.274], [7.636, 7.184, 23.36], [5.196, 3.689, 23.308], [5.24, 1.939, 21.35], [8.86, 3.978, 15.897], [1.242, 8.934, 22.938], [6.097, 6.312, 17.283], [4.911, 1.43, 17.408], [1.241, 5.435, 22.938], [3.828, 7.186, 21.837], [1.176, 10.478, 18.644], [9.456, 8.638, 17.601], [1.241, 1.935, 22.936], [-0.054, 0.189, 23.309], [10.15, 5.115, 14.63], [9.079, 3.686, 21.836], [9.078, 7.188, 21.836], [-0.055, 7.19, 23.312], [-0.009, 1.94, 21.352], [8.916, 5.574, 17.522], [7.98, 7.776, 15.875], [-0.258, 5.54, 19.075], [4.151, 7.128, 14.156], [2.714, 8.935, 21.548], [1.31, 9.957, 12.444], [6.916, 0.962, 16.952], [7.637, 0.185, 23.359], [6.467, 7.205, 19.564], [9.075, 9.558, 15.923], [4.151, 3.742, 19.818], [2.386, 7.183, 23.36], [2.713, 1.938, 21.547], [9.164, 7.186, 19.671], [7.963, 8.936, 21.548], [5.236, 5.46, 19.188], [2.387, 3.685, 23.362], [4.386, 5.134, 14.212], [9.077, 0.187, 21.835], [4.257, 0.252, 19.637], [5.199, 8.826, 19.2], [1.326, 5.246, 17.793], [3.827, 0.187, 21.835], [5.195, 0.19, 23.309], [-0.008, 5.44, 21.354], [7.964, 1.937, 21.546], [5.195, 7.189, 23.311], [0.006, 8.996, 19.28], [-0.008, 8.939, 21.352], [3.907, 7.095, 19.536], [3.872, 8.963, 13.138], [6.492, 5.435, 22.938], [5.242, 8.939, 21.353], [7.249, 10.284, 15.201], [1.192, 7.384, 18.901], [7.637, 3.685, 23.36], [5.418, 2.226, 19.27], [6.187, 3.916, 18.405], [3.061, 10.301, 12.373], [9.793, 1.768, 18.842], [9.829, 5.705, 13.068], [1.79, 3.624, 17.057], [0.055, 8.888, 14.706], [-0.115, 9.054, 12.993], [2.258, 2.374, 18.156], [6.905, 1.686, 12.487], [7.161, 10.178, 13.071], [7.37, 5.297, 15.051], [3.82, 5.157, 17.548], [6.65, 9.329, 17.923], [9.013, 0.753, 16.92], [1.552, 4.82, 12.316], [5.576, 4.477, 16.267], [3.295, 3.642, 13.13], [5.585, 0.054, 11.202], [7.185, 2.863, 16.214], [3.637, 8.924, 17.823], [10.152, 2.411, 11.937], [7.258, 1.567, 18.806]]}, "notes_on_the_results": {"known_limit": "Where our DFT code holds a lanthanide's 4f shell in the core, it uses pslibrary's PAW files with an added f projector. That projector was set by agreement with VASP, so a repeat in VASP isn't wholly independent. "}, "run_times": ["melt and quench of 2 cells with the learned potential PET-MAD, 64 runs (166 atoms): 2,446 to 5,198 s each on 4 vCPUs (AMD EPYC, Intel Xeon).", "r²SCAN relaxation in our DFT code, 127 runs (166 atoms): 114 to 1,018 s each on 16 vCPUs (AMD EPYC, Intel Xeon).", "HSE06 single point in our DFT code, 4 runs (166 atoms): 541 to 1,932 s each on 16 vCPUs (AMD EPYC, Intel Xeon)."]}